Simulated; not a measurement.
{"formula": "RbAu(SeO4)2", "space_group": "P-1", "property": "refractive index and optical absorption", "method": {"name": "r²SCAN by independent particles, moved to HSE06's gap, without excitons, local fields, phonons or spin–orbit coupling", "program": "dft", "known_error": "In our tests on 54 crystals with direct gaps over 1.2 eV, it missed the refractive index measured below the gap by 3% on average, while Abbe numbers were about a quarter too high, and absorption near the edge was often only half the measured."}, "notes": ["Local fields, which are strong in a molecule or a molecular ion, would lower the index most along its bonds, and can halve the birefringence. If p, d or f levels of Au form a band edge, spin–orbit coupling mixes them, which can brighten a weak or forbidden transition, though not one that parity forbids, and can shrink the spread between polarisations.", "If this gap lies between the filled and the empty d levels of Au, excitations within that shell can absorb light far below it.", "The onsets share the error of HSE06's gap. In our one test on a compound with trivalent Cu, Ag or Au, the mixed-valent AgO, HSE06's gap was a few tenths of an eV narrower than the measured one, though it often overstates other metals' gaps between d levels.", "Coordinates of k are in the reciprocal axes of the conventional cell.", "The remaining notes are on the crystal's structure and ground state.", "In our tests on compounds of Rh, Ir, Pd, Pt or Au with oxygen or a halogen, the gap in r²SCAN was typically 30 to 50% narrower than HSE06's, which may itself be too wide."], "caution": "Some of these results are doubtful; see the notes after them.", "structure": {"cell": {"a": 4.341, "b": 5.238, "c": 9.202, "alpha": 75.28, "beta": 87.47, "gamma": 73.62}, "sites": [["Rb", "1a", 0, 0, 0], ["Au", "1g", 0, 0.5, 0.5], ["Se", "2i", 0.4452, 0.6242, 0.7356], ["O", "2i", 0.2026, 0.7381, 0.5775], ["O", "2i", 0.216, 0.6039, 0.3074], ["O", "2i", 0.3089, 0.4431, 0.8786], ["O", "2i", 0.5106, 0.8999, 0.7573]], "relaxed_in": "r²SCAN", "starting_structure": "a calculated one from the Alexandria database"}, "values": {"refractive_index_at_long_wavelengths": 1.86, "electronic_permittivity": 3.45, "refractive_index_at_589_nm": 1.91, "refractive_index_at_589_nm_by_polarisation": {"at 55° from b": 1.71, "at 47° from a": 1.99, "at 41° from c": 2.02}, "birefringence_at_long_wavelengths": 0.261, "birefringence_at_589_nm": 0.314, "abbe_number": 21, "onset_of_direct_absorption_at_1_per_μm_eV": 4.13, "onset_above_band_gap_eV": 0.5, "onset_of_direct_absorption_at_10_per_μm_eV": 4.21, "direct_absorption_at_589_nm_per_μm": 0, "efficiency_of_an_ideal_solar_cell_0.5_μm_thick_by_direct_absorption_percent": 0.1}, "ground_state": {"method": "r²SCAN", "program": "dft", "energy_above_hull_meV_per_atom": 13, "magnetic_order": "none"}, "notes_on_the_results": {"notes": ["Every transition is moved up by 1.32 eV, which makes the least direct gap 3.81 eV, as in HSE06. The band gap in HSE06 is 3.63 eV, and without phonons nothing is absorbed between the two.", "The transition across r²SCAN's least direct gap, at the zone-boundary point k = (0.5, 0, 0), is forbidden or nearly so: its Kane energy 2|p|²/m is under 0.01 eV. The first transition at that point whose mean Kane energy is 1 eV or more lies 2.40 eV higher.", "Direct absorption that is under 1 per μm, but can still matter in a thick piece, begins at the least direct gap of 3.81 eV.", "Some polarisation reaches 1 per μm at 3.89 eV, and at 4.43 eV all of them do, a spread of 0.54 eV. The first polarisation lies at 18° from c and the last at 49° from b, 88° apart. In between, the strongest absorption falls back to 2.0 per μm, at 4.13 eV.", "Up to 11 eV, the mean ε₂, smoothed by 0.1 eV, has 5 peaks, of which the lowest in energy and the most prominent are 4.6 at 4.5 eV, 2.4 at 5.4 eV, 2.7 at 7.1 eV and 3.8 at 10.2 eV.", "Spin–orbit coupling, which is left out, widens the least direct gap by 0.07 eV, and may move the onsets by as much.", "In hindsight, the test on AgO probably shows no error of HSE06's.", "The remaining notes are on the crystal's structure and ground state.", "The crystal lies 13 meV per atom above another structure of this formula, a measured one (COD 1510266) in space group C2/m."]}, "run_times": {"this_property": ["HSE06 single point with band energies (12 atoms, 64 k-points, bands at 2 k-points): 32 s on 16 vCPUs (Intel Xeon).", "r²SCAN single point with independent-particle optics (12 atoms, 100 k-points, 50-point k-mesh for the optics, 95 bands, k·p interpolation between the k-points): 59 s on 4 vCPUs (Intel Xeon).", "r²SCAN single point with independent-particle optics (12 atoms, 100 k-points, 1 k-point for the optics, 19 empty bands): 32 s on 4 vCPUs (Intel Xeon).", "Together these used 15 vCPU-minutes."]}}